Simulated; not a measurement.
{"formula": "KN5", "space_group": "Pnma", "property": "relaxed structure and formation energy", "method": {"name": "r²SCAN", "program": "dft", "known_error": "On compounds other than oxides and halides in our tests, it missed measured formation enthalpies by 0.06 eV per atom and volumes by 1.6% on average. Its competing phases and elements may have used one too. Put on one zero, their energies agreed within 0.13 meV per atom in nine of ten, but about one magnetic run in fifty ended in another state."}, "notes": ["A learned potential took the relaxation's first steps, and DFT finished it. No distortion of lower symmetry was looked for, except any that an order of spins or orbitals brings, so the crystal may be unstable against one.", "The hull is built from a list of measured and predicted phases of these elements, in the same method. Most of those were relaxed by a learned potential and then loosely by DFT, which in a few left the potential's cell as it was.", "A label such as N1 counts that element's sites, in the structure's order.", "The formation energy is relative to bcc K and N₂ molecules.", "Our list of phases has no other structure of this formula, so none was compared.", "One of its competing phases is an azide, and r²SCAN makes azides too stable beside N₂. In our tests without dispersion, 11 metal azides all came out below their measured formation enthalpies (Gray and Waddington, 1956, Proc. R. Soc. Lond. A 235, 106), by 0.5 to 1.1 eV for each N₃ group. So an azide can seem stable though the real one would release energy by giving off N₂.", "The gap in r²SCAN is typically 20 to 30% too narrow, by our tests."], "values": {"formation_energy_eV_per_atom": -0.008, "energy_above_hull_meV_per_atom": 125, "cohesive_energy_eV_per_atom": 4.14, "band_gap_eV": 6.05, "gap_is_direct": false, "least_direct_gap_eV": 6.09, "density_g_per_cm3": 1.97, "volume_Å3_per_atom": 15.34, "magnetic_order": "none", "dimensions_of_bonding": 3, "is_polar": false, "nearest_neighbours_Å": {"N–N": 1.32, "K–N": 2.89}, "neighbours": {"K": "10 N at 2.89 to 3.31 Å [6 more N at 3.65 to 3.75 Å]", "N1": "2 N at 1.32 Å (108° apart) and 2 K at 2.99 and 3.01 Å", "N2": "2 N at 1.32 Å (108° apart) and 2 K at 2.89 and 2.96 Å", "N3": "2 N at 1.32 Å (108° apart) and 2 K at 2.94 and 3.31 Å"}, "lowest_mixture_of_other_formulas": [{"formula": "KN3", "space_group": "I4/mcm", "share_of_atoms": 0.667, "formation_energy_eV_per_atom": -0.191, "structure_is_from": "the Materials Project"}, {"formula": "N2", "space_group": "Pa-3", "share_of_atoms": 0.333, "formation_energy_eV_per_atom": -0.016, "structure_is_from": "the Materials Project"}], "energy_above_that_mixture_meV_per_atom": 125}, "measured": ["Measured at 150 K: a = 7.835 Å, b = 6.304 Å and c = 7.332 Å (Xu et al., Journal of Materials Chemistry A, 2019; COD 7237640). The relaxed volume is 1.6% larger. In the measured cell, the relaxed fractional coordinates put every atom within 0.03 Å of its measured place.", "Measured on KN5 (phase not stated): density 2.002 g/cm³ (single crystal, 150 K, X-ray diffraction)."], "structure": {"cell": {"a": 7.902, "b": 6.351, "c": 7.333}, "sites": [["K", "4c", 0.0684, 0.25, 0.1545], ["N", "4c", 0.2254, 0.25, 0.5251], ["N", "8d", 0.0935, 0.1462, 0.7622], ["N", "8d", 0.1752, 0.0818, 0.6162]], "relaxed_in": "r²SCAN", "before_relaxation": {"source": "a measured one from the Crystallography Open Database", "space_group": "Pnma", "cell": {"a": 7.835, "b": 6.304, "c": 7.332}, "sites": [["K", "4c", 0.071, 0.25, 0.1536], ["N", "4c", 0.2252, 0.25, 0.5221], ["N", "8d", 0.0924, 0.1457, 0.7588], ["N", "8d", 0.1741, 0.0809, 0.6133]]}}, "notes_on_the_results": {"notes": ["The relaxed crystal is itself among the listed phases, and the Materials Project or the COD lists a sample in its space group.", "No moments survive from a start with parallel spins.", "The band gap is indirect, from Γ to the zone-boundary point k = (0, 0.5, 0.5). The least direct gap lies at the zone-boundary point k = (0, 0.5, 0.5). Here k is in the reciprocal axes of the conventional cell."]}, "run_times": {"relaxation_and_ground_state": ["r²SCAN single point (24 atoms, 36 k-points, spin-polarised): 16 s on 4 vCPUs (AMD EPYC).", "r²SCAN single point (24 atoms, 120 k-points): 9 s on 16 vCPUs (AMD EPYC).", "r²SCAN relaxation (24 atoms, 36 k-points, 8 steps): 11 s on 16 vCPUs (AMD EPYC).", "r²SCAN single point with band energies, 2 runs (24 atoms, 36 k-points): 7 s (bands at 26 k-points) and 10 s (bands at 56 k-points) on 16 vCPUs (AMD EPYC).", "Together these used 11 vCPU-minutes."]}}